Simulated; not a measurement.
{"formula": "Ba2CrNpS6", "space_group": "C2/m", "property": "relaxed structure and formation energy", "method": {"name": "r²SCAN", "program": "dft", "known_error": "On compounds of Pa to Cm in our tests, with or without rVV10, it missed over 50 measured formation enthalpies by 0.07 to 0.08 eV per atom and 147 volumes by 2.2% on average."}, "notes": ["A learned potential took the relaxation's first steps, and DFT finished it. No distortion of lower symmetry was looked for, except any that an order of spins or orbitals brings, so the crystal may be unstable against one.", "The values with spin–orbit coupling rest on a further run, with no atom moved and the spins started along c. All the others leave it out. With Pa to Cm we haven't tested the coupling's effect on the formation energy against measurement, and it can differ much between functionals and between programs.", "The hull is built from a list of measured and predicted phases of these elements, in the same method. Most of those were relaxed by a learned potential and then loosely by DFT, which in a few left the potential's cell as it was.", "In our tests the cohesive energies of 22 transition metals missed by 0.4 eV per atom on average, and a compound carries its elements' errors in proportion.", "In our tests the cohesive energies of Th to Cm missed by up to 1 eV per atom.", "A label such as S1 counts that element's sites, in the structure's order.", "The formation energy is relative to bcc Ba, antiferromagnetic bcc Cr, α-Np and orthorhombic S₈.", "Our list of phases has no other structure of this formula, so none was compared.", "A partly filled 5f shell has several states in r²SCAN, and a calculation can end in one that is up to 0.1 eV per atom above the lowest, with another gap and another ranking of the magnetic orders.", "The moments on neptunium are the spins alone, without the orbital moment, which opposes the spin and is usually as large or larger. The real moments on neptunium, and their order, may be quite different, or they may vanish.", "Neptunium has no stable isotope, so this crystal is radioactive.", "Its two gaps alone don't show whether spin–orbit coupling has inverted the bands.", "With spin–orbit coupling a gap in r²SCAN is usually too narrow, unless the bands are inverted, so it needn't be nearer the real one than the gap without.", "r²SCAN can choose the wrong magnetic order, or give one to a crystal that really has none."], "values": {"formation_energy_eV_per_atom": -1.797, "energy_above_hull_meV_per_atom": 61, "cohesive_energy_eV_per_atom": 4.76, "band_gap_eV": 0.38, "gap_is_direct": true, "least_direct_gap_eV": 0.38, "density_g_per_cm3": 5.2, "volume_Å3_per_atom": 24.16, "magnetic_order": "antiferromagnetic", "kind_of_order_is_decided_in_this_method": true, "net_moment_μB_per_formula_unit": 0.0, "formation_energy_with_spin_orbit_eV_per_atom": -1.804, "band_gap_with_spin_orbit_eV": 0.05, "dimensions_of_bonding": 3, "is_polar": false, "nearest_neighbours_Å": {"Cr–S": 2.41, "Np–S": 2.55, "Ba–S": 3.17}, "neighbours": {"Ba": "11 S at 3.17 to 3.77 Å [1 more S at 3.93 Å]", "Cr": "6 S (4 at 2.41 and 2 at 2.42 Å) [CrS₆ octahedron]", "Np": "6 S (2 at 2.55 and 4 at 2.60 Å) [NpS₆ octahedron]", "S1": "1 Cr at 2.42 Å, 1 Np at 2.55 Å and 3 Ba (1 at 3.17 and 2 at 3.50 Å)", "S2": "1 Cr at 2.41 Å, 1 Np at 2.60 Å and 4 Ba (2 at 3.24 to 3.28 and 2 at 3.69 to 3.77 Å)"}, "lowest_mixture_of_other_formulas": [{"formula": "BaNpS3", "space_group": "Pnma", "share_of_atoms": 0.5, "formation_energy_eV_per_atom": -2.18, "structure_is_by_analogy": true}, {"formula": "BaCr2S4", "space_group": "Pmmn", "share_of_atoms": 0.35, "formation_energy_eV_per_atom": -1.477, "structure_is_by_analogy": true}, {"formula": "BaS2", "space_group": "C2/c", "share_of_atoms": 0.15, "formation_energy_eV_per_atom": -1.672, "structure_is_from": "the Materials Project"}], "energy_above_that_mixture_meV_per_atom": 61}, "structure": {"cell": {"a": 12.062, "b": 6.944, "c": 7.096, "beta": 125.63}, "sites": [["Ba", "4i", 0.2528, 0, 0.7563], ["Cr", "2a", 0, 0, 0], ["Np", "2d", 0, 0.5, 0.5], ["S", "4i", 0.2425, 0, 0.2998], ["S", "8j", 0.0323, 0.2412, 0.7929]], "relaxed_in": "r²SCAN", "before_relaxation": {"source": "a calculated one from the Alexandria database", "space_group": "C2/m", "cell": {"a": 12.071, "b": 6.946, "c": 7.089, "beta": 125.51}, "sites": [["Ba", "4i", 0.2531, 0, 0.7567], ["Cr", "2a", 0, 0, 0], ["Np", "2d", 0, 0.5, 0.5], ["S", "4i", 0.2408, 0, 0.297], ["S", "8j", 0.0302, 0.2417, 0.79]]}}, "notes_on_the_results": {"notes": ["Through its 11 S, Ba shares faces with 4 Ba, 3 Cr and 3 Np, edges with 2 Ba, 1 Cr and 1 Np, and corners with 10 Ba. Through its 6 S, Cr shares faces with 6 Ba, edges with 2 Ba, and corners with 6 Np. Through its 6 S, Np shares faces with 6 Ba, edges with 2 Ba, and corners with 6 Cr.", "Its gap is called direct or indirect in the zone of the magnetic cell, which is twice as large as the crystal's primitive cell and folds its bands. r²SCAN puts the filled 5f levels of neptunium too high and the empty ones too low, so the real gap may be much wider than r²SCAN's."]}, "run_times": {"relaxation_and_ground_state": ["The learned potential PET-OMat, first guess at the structure, which DFT may not use (10 atoms): 8 s on 4 vCPUs (AMD EPYC).", "r²SCAN single point, 2 runs (10 atoms): 57 s (5×5×5 k-mesh, light settings) and 67 s (48 k-points, spin-polarised) on 4 vCPUs (Intel Xeon).", "r²SCAN single point, 17 runs (spin-polarised): from 13 s (10 atoms, 5×5×5 k-mesh, light settings) to 10 min (20 atoms, 192 k-points) on 16 vCPUs, summing to 38 min.", "r²SCAN relaxation, 5 runs (spin-polarised): from 61 s (20 atoms, 36 k-points, 6 steps) to 1.9 min (10 atoms, 192 k-points, 9 steps) on 16 vCPUs, summing to 6.6 min.", "r²SCAN single point with band energies, 3 runs (20 atoms, spin-polarised): from 51 s (24 k-points, bands at 11 k-points) to 9.6 min (192 k-points, bands at 5 k-points) on 16 vCPUs, summing to 15 min.", "r²SCAN+SOC single point with band energies, 2 runs (20 atoms, 24 k-points): 8.9 min (bands at 11 k-points) and 16 min (with a search for the band edges over many further k-points) on 16 vCPUs.", "Together these used 23 vCPU-hours."]}}